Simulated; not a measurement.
{"series": "the Si 2p line of a film, from that of the Si₀.₇₅Ge₀.₂₅ beside it, by the film", "what_changes": "the film or its model, and with it the interfaces' bonds and dipoles", "about": "These values are gathered from the members' own records, and the series may have further members that aren't given here. A pair of members is compared in the methods that have both. The methods disagree on it if two put it in opposite orders, each by more than any stated margin, and it's otherwise too close to tell if one is within that margin. Signs are counted likewise. A percentage is null where the mean size is within the margin. Agreement between methods doesn't show that they're right.", "quantities": [{"quantity": "the shift between their mean lines, in eV", "methods_and_checks": ["XPS binding energies by ΔSCF in VASP 6.6.1, with plane waves to 420 eV and PAW potentials, in the screened hybrid HSE06, the meta-GGA r²SCAN and the GGA PBEsol, each self-consistent. A binding energy is the total energy with one core electron taken from one atom, less the ground state's, with the atoms held. The valence electrons relax about the hole. The hole is spherical and has no spin, and the other core electrons are frozen, so there are no multiplets, spin–orbit splittings, satellites or widths. The structures were relaxed beforehand in our DFT code's HSE06. The runs have the one k-point (¼, ¼, ¼). The electron leaves the cell, and the hole's periodic images are removed by this study's own solution of Komsa and Pasquarello's model, with the layers' calculated optical permittivities. That leaves a lone hole at its nearest interface, with the thick layer on each side going on for ever, and with any layer of under 8.5 Å between them as it is. No layer has free carriers. Each binding energy is calculated as a difference from the same line in a gas, and put on an absolute scale by the measured Si 2p at 107.3 eV in SiH₄ (as given in Ozaki, arXiv:1607.05544, 2016). A shift uses no measured value. The valence edge of Si₀.₇₅Ge₀.₂₅ is its bulk's, at the layer's middle in the clean stack, in each functional's own bands, and a crystal's includes spin–orbit coupling. Its distance from this cell's last filled level is our DFT code's, with r²SCAN's for PBEsol. A measurement from the Fermi level is higher by that level's height over the edge. Against measurements, this study's HSE06 values (r²SCAN's at metals) were off on average by 0.32 eV (28.4%) in 55 shifts of atoms at interfaces or defects (with the right sign in 50 of the 51 of 0.3 eV or more), 0.33 eV (12.1%) in 16 shifts between layers (with the right sign in 16 of the 16 of 0.3 eV or more) and 0.42 eV (42% of a typical shift of 1 eV) in 38 lines counted from another element's or from a metal's Fermi level. Our marks are 25% with nine right signs in ten for each of the first two groups, and 0.5 eV for the third. By those, the first misses. Without GeO₂'s values, whose miss led us to change Ge's PAW file, the first group was 0.29 eV (26.6%) off, and the first misses. 49 more measured values have no calculated one. A measured peak's assignment to a bonding is itself often inferred, and some were measured on another shell, as Ga's and Ge's 3d. Of the shifts in the first two groups, Si's 36 were 0.20 eV (10.8%) off. As a test of the frozen core, HSE06's shifts between gas molecules were set against all-electron ΔSCF in PySCF: Si 2p was, on average over 5 shifts, 0.26 eV (12%) too large. Each value is a layer's mean, in one small model, and atoms of one bonding differ by a few tenths of an eV in a glass. The core is frozen but for the hole."], "members": [{"member": "Si, in a stack of Si on Si₀.₇₅Ge₀.₂₅(001)", "HSE06": 0.0, "r²SCAN": 0.0, "PBEsol": 0.0}, {"member": "Si, in a stack of Si₀.₇₅Ge₀.₂₅ on Si(001)", "note": "In our DFT code's HSE06 its barrier for holes from Si₀.₇₅Ge₀.₂₅ into Si, as a mean over its interfaces, is 0.04 eV (21%) over the median of 4 laboratories' measurements.", "HSE06": 0.0, "r²SCAN": 0.0, "PBEsol": 0.0}, {"member": "amorphous SiO₂ between interfaces 1 and 2, in a stack of HfO₂/SiO₂ on Si₀.₇₅Ge₀.₂₅(001)", "note": "In our DFT code's HSE06 its barrier for holes from amorphous HfO₂ into amorphous SiO₂, as a mean over its interfaces, is 0.54 eV (53%) under the median of 2 laboratories' measurements."}, {"member": "amorphous SiO₂ between interfaces 3 and 4, in a stack of HfO₂/SiO₂ on Si₀.₇₅Ge₀.₂₅(001)", "note": "In our DFT code's HSE06 its barrier for holes from amorphous HfO₂ into amorphous SiO₂, as a mean over its interfaces, is 0.54 eV (53%) under the median of 2 laboratories' measurements."}, {"member": "amorphous SiO₂, in a stack of SiO₂ on relaxed Si₀.₇₅Ge₀.₂₅(001)", "note": "The alloy's order has two planes of pure Si and two of half Ge in turn, which a trend with depth will follow."}, {"member": "amorphous SiO₂, in a stack of SiO₂ on strained Si₀.₇₅Ge₀.₂₅(001)", "note": "The disorder of so small a cell leaves a built-in field of about 0.5 V/nm in the film, in HSE06, which shifts its levels with depth. The alloy's order has two planes of pure Si and two of half Ge in turn, which a trend with depth will follow. The three planes beside interface 2 have no Ge."}, {"member": "amorphous SiO₂, in a stack of SiO₂ on strained Si₀.₇₅Ge₀.₂₅(110)"}, {"member": "amorphous SiO₂, in a stack of nitrided SiO₂ on strained Si₀.₇₅Ge₀.₂₅(110)"}]}]}